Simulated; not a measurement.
{"film": "amorphous In–Ga–Zn oxide (In:Ga:Zn = 5:1:6)", "defect": "one added H", "method": "Plane-wave PAW DFT in VASP 6.6.1, with the potentials In_d, Ga_d_GW, Zn, O and H, at 450 eV, in a periodic amorphous cell of about 72 metal atoms, made self-consistent at the one k-point (¼, ¼, ¼). Each run begins with a rough one in PBEsol, which in a charged cell gives a BRMIX warning, as it starts from neutral atoms. Every run is a single point at a structure that r²SCAN relaxed in our DFT code, in a cell that a learned potential had quenched. A defect's structure is a minimum from a search about one site. It needn't be the lowest there, nor its charge the stable one. The cell has one defect for about 100 O, and a uniform background cancels any charge. Its O are matched to the perfect film's by the least movement, which also names any vacant site, and a distance from the defect is from the nearest of that site and its H. r²SCAN and LAK are meta-GGAs, and HSE06 is a screened hybrid. A shift is a core electron's binding energy, as XPS sees it, less its element's mean in the perfect cell. An initial-state shift has no hole, and is that of the depth of r²SCAN's 1s level, for the metals too. A shift with the hole comes from the cost in total energy of taking an electron from one atom's O 1s, In 3d, Ga 2p or Zn 2p shell and out of the cell, while the valence electrons relax, without spin, and the atoms and the other core electrons are held. That cost less the 1s level's depth is set against its mean over eight O, or two atoms of that metal, drawn at random from the perfect cell, and the difference is added to the initial-state shift. A defect's cell is aligned with the perfect one on the levels of the half of the atoms that lie furthest from the defect. The atoms described are any hydroxyl's O, the nearest metal to any H on metal and, where electrons are trapped, the nearby metal or pair of metals whose spheres gain most s electrons in r²SCAN. Beside an H, those must also match the metals that hold the electrons in our DFT code. If that leaves no O or no metal, the most changed one is added, which is that within 4 Å whose 1s level the defect moves most, up or down. In, Ga and Zn count as bonded to O within 2.65, 2.35 and 2.5 Å, and to H within 2.45, 2.2 and 2.25, and H to O within 1.3.", "film's_making": "The film is modelled by 7 cubic, periodic and stoichiometric cells of 162 atoms, with no surface and no hydrogen of their own. A learned potential cooled each from a melt, at 10 K/ps from 1,900 to 700 K, at no pressure. 1 more of this film's cells was dropped for beginning to crystallise. r²SCAN relaxed the cells to zero pressure, though a cube keeps a shear stress of about 1 GPa, and aged them: it put a vacancy (neutral, and +2) or a proton at each O, or a hydride beside each metal atom, relaxed, undid that and relaxed again, and kept any form that was over 0.04 eV lower with no O–O or metal–metal bond. A wider search can still find lower ones. A sputtered or ALD film isn't made so, and its structure may differ.", "known_errors": "An initial-state shift can have the wrong sign beside a defect: in our first 450 or so defects, r²SCAN's hole added 0.4 to 1.0 eV at a hydroxyl, and took 0.3 to 1.0 eV from a metal with trapped electrons, 0.2 ± 0.1 from a hydride's metal and 0.1 ± 0.2 from an O beside a vacancy. Beside a charged defect that was alone, with no free carriers, the shifts would be roughly 0.2 eV higher for each positive charge and lower for each negative one, which can be 100% of them, and that isn't added. The few drawn atoms leave the zero of the shifts with a hole unsure by about 0.04 eV, or 8% of a shift of 0.5 eV. In five defects' cells, a cutoff of 600 eV or four k-points moved r²SCAN's shifts by at most 0.01 eV, or 2% of their mean size. Between gases, such shifts were within about 5% of those of PySCF with all electrons, though each metal had only two or three gases. No larger cell was tried, and no second code has repeated a film.", "lab_check": "Against hydroxyls' measured O 1s shifts in eight crystalline hydroxides and oxyhydroxides, r²SCAN's were 14% (0.16 eV) off on average, mostly too small, which passes our bar of 25%. LAK's and HSE06's were 12% off. In amorphous InGaZnO₄, ZnGa₂O₄ and ZnAl₂O₄, seven separations of O 1s from a metal's line, less the same in that metal's own oxide, were 92% (0.23 eV) off in r²SCAN, which misses that bar, though the sources themselves scatter by 0.1 to 0.3 eV. The shifts of metal–metal bonds in GaSe and InSe had the right sign and were 33% too small, but are too few for a test. No shift at a vacancy or a hydride was checked.", "series": "XPS shifts: added H atoms in amorphous In–Ga–Zn oxide (In:Ga:Zn = 5:1:6)", "cell": {"name": "cell 6, site 82", "atoms_with_no_defect": "In30 Ga6 Zn36 O90", "side_Å": 12.75, "film's_density_g/cm³": 6.14}, "charge": "−1", "hydrogen_is": "H on metal", "atoms_within_4_Å_of_the_defect_or_described_below,_by_their_numbers_in_this_cell,_xyz_in_Å": "H 162: 0.00 0.00 0.00; Zn 54: 0.63 -0.90 1.27; In 26: -0.61 -0.53 -1.68; Zn 41: -1.53 1.58 0.38; O 115: 0.13 2.36 1.02; O 124: -1.76 1.22 -1.50; O 154: -0.42 0.00 2.62; O 82: 1.06 -1.82 -1.69; O 156: 2.33 -0.04 1.66; O 99: 0.38 -2.81 1.26; O 131: -2.19 -1.93 -1.06; Zn 39: -2.25 -0.28 2.45; O 103: -3.21 0.58 0.89; In 13: 1.66 1.84 2.44; Zn 40: 2.88 -1.25 -1.64; Zn 57: 0.64 3.51 -0.44; Zn 44: 0.96 -3.43 -0.64; Zn 64: 3.64 0.76 0.43; Zn 43: -3.64 -1.15 0.04; In 11: -1.74 -3.36 0.59; O 157: 3.59 0.59 -1.43; O 84: 1.03 0.78 -3.69; O 160: -2.89 -1.97 1.76; O 74: -1.00 -1.17 -3.65", "about_this_form": ["This form came from a search for H on metal, which usually isn't the lowest at this charge: in r²SCAN a hydroxyl beside a metal–metal bond is often lower."], "atoms": [{"line": "O 1s of atom 82", "is": "the most changed O within 4 Å", "neighbours_(and_how_many_O_each_metal_has)": "Zn at 1.91 Å (4 O), Zn at 1.93 Å (4 O), In at 2.11 Å (4 O)", "from_the_defect_Å": 2.7, "in_the_perfect_film": "Zn at 1.98 Å (4 O), Zn at 2.08 Å (4 O), In at 2.09 Å (5 O), Zn at 2.11 Å (4 O)", "moved_from_there_Å": 0.89, "initial-state_shift_in_r²SCAN_eV": -0.3, "of_which_the_change_from_the_perfect_film_eV": -1.09, "shift_with_the_hole_eV": {"r²SCAN": -0.36, "LAK": -0.35, "HSE06": -0.4}}, {"line": "Zn 2p of atom 54", "is": "the nearest metal to an H on metal", "neighbours": "O at 1.93, 1.93 and 1.95 Å; H at 1.68 Å; nearest metal In at 3.15 Å", "from_the_defect_Å": 1.68, "in_the_perfect_film": "O at 1.93, 1.95, 1.96 and 2.11 Å; nearest metal Zn at 2.91 Å", "moved_from_there_Å": 0.25, "initial-state_shift_in_r²SCAN_eV": 0.17, "of_which_the_change_from_the_perfect_film_eV": 0.17, "shift_with_the_hole_eV": {"r²SCAN": -0.17, "LAK": -0.22, "HSE06": -0.2}}], "other_atoms_within_4_Å": {"columns": "the atom (and its neighbours), its distance from the defect in Å, its initial-state shift in r²SCAN, and the change in that from the perfect film, in eV", "rows": ["In 26 (4 O and 1 H, was 5 O) 1.87 0.02 -0.53", "Zn 41 (4 O and 1 H, was 4 O) 2.23 0.01 -0.06", "O 115 (In2Zn2, was InZn2) 2.57 -0.24 0.17", "O 124 (In2Zn) 2.62 -0.41 -0.36", "O 154 (InZn2) 2.66 -0.64 -0.31", "O 156 (InZn3) 2.86 0.01 0.08", "O 99 (In2Zn2) 3.10 0.07 0.14", "O 131 (In3Zn) 3.11 0.15 -0.10", "Zn 39 (4 O) 3.34 -0.17 -0.13", "O 103 (InZn3) 3.38 -0.16 -0.07", "In 13 (5 O) 3.48 0.12 0.10", "Zn 40 (4 O) 3.55 -0.24 -0.20", "Zn 57 (4 O) 3.60 0.06 0.22", "Zn 44 (4 O) 3.61 -0.26 -0.39", "Zn 64 (4 O) 3.74 0.03 0.07", "Zn 43 (4 O) 3.82 0.28 -0.09", "In 11 (6 O) 3.83 -0.08 -0.10", "O 157 (Zn4) 3.91 0.15 0.06", "O 84 (InZn2, was In2Zn2) 3.91 0.10 -0.37", "O 160 (In2Zn2) 3.92 -0.01 -0.05", "O 74 (In4) 3.96 0.19 -0.23"]}, "initial-state_shifts_in_r²SCAN_of_the_cell's_90_O": {"mean_change_from_the_perfect_film_of_the_12_within_4_Å_eV": -0.18, "greatest_eV": {"here": 0.95, "at_the_same_sites_in_the_perfect_film": 0.93}, "number_over_+0.8_eV": {"here": 1, "at_the_same_sites_in_the_perfect_film": 1}}, "rough_addition_to_the_shifts_beside_the_defect_if_it_were_alone,_with_no_background_or_free_carriers,_as_a_point_charge_in_the_film's_calculated_static_permittivity_eV": -0.19, "mean_seconds_for_one_hole_on_16_vCPUs,_with_the_last_two_starting_from_r²SCAN's_orbitals": {"the start in PBEsol": 196, "r²SCAN": 375, "LAK": 428, "HSE06": 2284}, "run_times": ["r²SCAN ground state, with core levels and field gradients, in VASP, 2 runs (162 to 163 atoms): 634 to 720 s each on 16 vCPUs (AMD EPYC, Intel Xeon).", "single points with a core hole in r²SCAN, then LAK, then HSE06, in VASP, 2 runs (163 atoms): 3,227 to 3,340 s each on 16 vCPUs (AMD EPYC).", "LAK ground state, with core levels and field gradients, in VASP (163 atoms): 680 s on 16 vCPUs (AMD EPYC).", "HSE06 ground state, with core levels and field gradients, in VASP (163 atoms): 2,848 s on 16 vCPUs (AMD EPYC)."]}